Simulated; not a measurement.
{"film": "amorphous InGaZnO₄ (cooled at 270 K/ps)", "defect": "a doubly ionised oxygen vacancy", "series": "Oxygen vacancies in whole cells of amorphous In–Ga–Zn oxides, from film to film", "method": "Plane-wave PAW DFT in our DFT code, at the one k-point (¼, ¼, ¼) and at the film's own fixed lattice. r²SCAN found the structures, with the middle of a smooth cutoff at 330 eV in the searches and then at 540 eV. HSE06, DD-PBE0 and HISS are single points at those structures, at 510 eV. DD-PBE0 has 1/ε∞ = 0.279 of exact exchange, by the film's calculated ε∞, and HISS is a double range-separated hybrid. An even number of electrons was relaxed without spin, and then tested for a lower magnetic state in r²SCAN, but not in the hybrids. \"HSE06, relaxed\" has each structure converged again in HSE06. The search alone was at the k-point (½, ½, ½). A site is named by the metals about its O in the perfect film. A vacancy's site is the O's place that is left over when all O are matched to those by the least movement. The vacancy was relaxed at every O, and again with each near O halfway into it. Further starts came from a learned potential, which relaxed nine hard shakes at every O, and annealed the 16 lowest sites for 16 ps at up to 900 K. The neutral vacancy was relaxed at every O and about the lowest ionised forms, with metals drawn together, but had no anneal of its own, which may raise the level. A neutral form counts only if it keeps its electrons, though one that gives them to the conduction band may lie lower. A minimum or a hop wasn't kept if its atoms that move over 0.5 Å (16 or more, for a neutral form) form a chain across the cell, and so join their own images. A glass can relax for good when it's disturbed. So at low or limiting minima the defect was undone and the film relaxed, and any gain of over 0.05 eV was added back there, and at each minimum that is nearer to that film than to the first. That test can miss a gain, so a low site may still owe some of its depth to one. It can also find a gain that a form hadn't taken, which puts that form too high. A vacancy's O was put back in its own place and in other holes, 24 of them for the lowest sites. Hops between those minima were then tried in rounds, the likeliest to carry the flow first, by nudged elastic bands, and each saddle was converged and relaxed down both sides. It gets the lesser of their gains, and lies no lower than either. A converged elastic band also joins its own ends, at its top, and a low one that failed to was run longer, with twice the images. A band can step over a narrow saddle or a gain, or pass through a minimum or a hop that spans the cell, and so may join its ends too low. A minimum's chain across the cell was counted from the first film. But once the search had ended, up to two refused minima of charge +2 were tested further, if they lay over 0.05 eV under the lowest and had no chain as counted from a film that had relaxed for good. Each was kept if it stayed that low after more tests for a gain, and also after allowing for its change against plain vacancies in a cell four times as large. A gain that those tests found was also added back at any kept minimum that is nearer to its film than to every earlier one. The long-range barrier is the top of the lowest way that was found from a site to its own periodic image, over the cell's lowest site, without the zero-point energy. The diffusivity D is that of one defect in equilibrium on the whole periodic network, as the mean of three axes. The search aims at the lowest way in any direction, so D is often that of one channel, which repeats from cell to cell. Rates are from harmonic transition-state theory with quantum modes and no thermal expansion, times Skodje and Truhlar's tunnelling factor for a parabolic barrier. A prefactor is one saddle's rate divided by exp(−barrier/kT), so it includes the zero-point energy, which the barrier leaves out. Every method's rate has r²SCAN's prefactor, in which any other mode within 15 cm⁻¹ of zero counts as 15. The modes are the whole cell's, at the search's settings. A site's share of the time includes its vibrations' free energy, and a rate from the lowest site counts only for that site's share. Only the sites and saddles that matter most were converged at 540 eV, and have their own hybrids and modes. The rest keep the search's energies, moved as those moved on average, though a hybrid can reorder them by a few tenths of an eV. A linear fit of ours, of the hybrids' energies to interatomic distances, then picked any further minima of charge +2 that a hybrid might put under the lowest, and up to three of those were converged too. One was passed over if it lay in another relaxed film, or if its own or a neighbour's undoing showed a gain in r²SCAN, or by that fit one of over half its depth in a hybrid. No value is the fit's. It also picked saddles to converge, where their assumed heights made a hybrid's way across seem too low or too high. A step's free energy is never taken as lower than that of either end. Where unconverged minima more than halved D in that way, the weightiest were converged too. A missed hop would make D too low, and a missed deeper site too high. A real film also has rarer and deeper sites than one cell, and other defects that trap, so fewer defects should move more slowly there. A formation energy has the Fermi level at the same method's conduction edge, with the atoms at rest, counts O from ½O₂ and H from ½H₂, and has Kumagai and Oba's correction for a charge's images, as the mean over the cell's converged structures at that charge. The level is the Fermi level at which the lowest forms that were found at the two charges tie, wherever they lie in the cell. It's counted from that edge, so one in the gap is negative. D is the vacancy's, as the net flow of O that it carries, and not a tracer's. D at the edge is for the Fermi level at the conduction edge, if the ionised vacancy freely becomes the cell's lowest neutral one, which is assumed not to move. That one's hops would raise it, and a lower neutral form would lower it. It leaves out the charge +1, and the change in vibrations between those two. In, Ga and Zn count as bonded to O within 2.65, 2.35 and 2.5 Å, and to H within 2.45, 2.2 and 2.25. A bond to O is broken or made if it passes that by 0.15 Å on both sides. Each quantity is over those cells that have it. Without the gains that were added back, r²SCAN's mean barrier in the search would be 1.77 eV and not 1.39.", "film's_making": "The film is modelled by 8 cubic, periodic and stoichiometric cells of 168 atoms, with no surface and no hydrogen of their own. A learned potential cooled each from a melt, at 270 K/ps from 1,900 to 700 K, at no pressure. r²SCAN relaxed the cells to zero pressure, though a cube keeps a shear stress of about 1 GPa, and aged them: it put a vacancy (neutral, and +2) or a proton at each O, or a hydride beside each metal atom, relaxed, undid that and relaxed again, and kept any form that was over 0.04 eV lower with no O–O or metal–metal bond. A wider search can still find lower ones. A sputtered or ALD film isn't made so, and its structure may differ.", "known_errors": {"sites": "In six cells of different compositions, r²SCAN's search for the ionised vacancy went on with more starts at every O, about 65% more hops and a longer anneal at 1,000 K, which lowered the lowest site in two, by 0.05 and 0.15 eV (2 and 10% of the long-range barrier). None of those cells was of lowered density. A minimum that is nearer to several relaxed films than to the first takes the greatest of their gains, which may be too much. At the search's own sites every method takes r²SCAN's gain, which the lowest has in about a third of the cells. Some of a site's depth in a hybrid may be a gain of the film's that r²SCAN lacks. The remaining tests were of defects at single sites in such films. Forms in five compositions were relaxed again in cells eight times as large, in r²SCAN at the lower cutoff and with no new search. Some bare vacancies then gave their electrons to the band, and fell by 0.4 to 1.5 eV (30% of r²SCAN's gap or more), so the small cell can hold forms that a film wouldn't. They were all three neutral ones whose filled level lay within 0.3 eV of the conduction edge, three of 13 from there to 0.7, and seven of nine at +1 within 0.6, but none of 13 deeper forms. With electrons kept at the defect, 39 levels moved by 0.05 eV (root mean square; 4% of that gap), and 81 formation energies by 0.06, but 20 others, in which more than five atoms move over 0.5 Å, by 0.18 (15%). At the same structures, 16 r²SCAN levels differed in VASP by 0.04 eV, and 40 formation energies by 0.07 (root mean squares; 3 and 5% of the gap). From each method's conduction edge, 29 levels lay on average 0.57 eV higher in r²SCAN than in the RPA with G₀W₀'s edge, and 0.40 higher in HSE06 (19 and 14% of G₀W₀'s gap). DD-PBE0's and HISS's differed from the RPA's by 2 and 5% of it (root mean squares), though their gaps are 17% wider.", "diffusion": "An ionised vacancy's change fills much of so small a cell, so one cell's figures are rough. In six cells of different compositions, r²SCAN's search went on with more starts at every O, about 65% more hops and a longer anneal at 1,000 K. That found a lower way across in three, by 0.10 to 0.32 eV, and moved the barrier by 0.13 eV (root mean square; 9%) and D at 300 °C by 0.9 of a decade. In 12 cells the lowest site and the two weightiest saddles were converged again in a cell eight times as large, in r²SCAN at the lower cutoff and with no new search. The heights of 19 saddles moved by 0.27 eV (root mean square; 19% of the mean barrier), and by up to 0.8, while 5 didn't converge. None of those cells was of lowered density. A minimum that is nearer to several relaxed films than to the first takes the greatest of their gains, which may be too much. At the search's own sites every method takes r²SCAN's gain, which the lowest has in about a third of the cells. Some of a site's depth in a hybrid may be a gain of the film's that r²SCAN lacks. The remaining tests were of single hops in such films. At the full cutoff and with opposite finite differences, 12 hops' r²SCAN prefactors moved by 0.08 of a decade (root mean square; 20%), but the harmonic approximation itself wasn't tested. At the same structures, 31 r²SCAN barriers differed in VASP by 0.05 eV (root mean square; 6%). Against the RPA at the same structures, 36 barriers of defects with H were on average 12% lower in r²SCAN, and 7 to 8% in HSE06 and DD-PBE0, while HISS's scattered by 12%. For 24 of bare vacancies, the root mean square difference was 5% in HSE06 and DD-PBE0, 10% in r²SCAN and 14% in HISS."}, "lab_check": {"sites": "We found no measured thermodynamic level or formation energy of this defect in an amorphous film, so those and their trends with composition are unchecked. In crystalline ZnO, each method makes the vacancy deep, with no stable +1 charge, as is observed. Its filled level's depth there was 32% (1.0 eV) less than its absorption peak's energy in HSE06, which misses our bar of 0.8 eV, and 9 to 11% less in DD-PBE0 and HISS. With no bar set, 53 neutral vacancies' filled levels in amorphous InGaZnO₄ were compared with the mean optical depths of states in two sorts of transistor, which were put down to vacancies only by comparison with DFT. On average HSE06's were 17 and 31% too shallow, DD-PBE0's 36 and 13% too deep, and HISS's within 15%. HSE06's gap of amorphous InGaZnO₄ is 21% under measured ones, and DD-PBE0's and HISS's are 8 to 9% over.", "diffusion": "We found no measured barrier or rate that is known to be this defect's, so these values are unchecked. Models of films' anneals and transistors' drift that were built on like calculations have missed their tests against measurements."}, "density_g/cm³": 5.75, "cells": 8, "the level (+2/0) between a cell's lowest forms, from the conduction edge, in eV": {"cells": 8, "mean": {"r²SCAN": 0.29, "HSE06": 0.11, "DD-PBE0": -0.29, "HISS": -0.15, "HSE06, relaxed": 0.07}, "standard_deviation": {"r²SCAN": 0.2, "HSE06": 0.22, "DD-PBE0": 0.22, "HISS": 0.22, "HSE06, relaxed": 0.21}, "least": {"r²SCAN": 0.04, "HSE06": -0.21, "DD-PBE0": -0.61, "HISS": -0.5, "HSE06, relaxed": -0.24}, "most": {"r²SCAN": 0.58, "HSE06": 0.42, "DD-PBE0": 0.02, "HISS": 0.15, "HSE06, relaxed": 0.35}}, "a cell's lowest formation energy at charge +2, with the Fermi level at the conduction edge, in eV": {"cells": 8, "mean": {"r²SCAN": 1.98, "HSE06": 2.14, "DD-PBE0": 2.98, "HISS": 3.0, "HSE06, relaxed": 2.2}, "standard_deviation": {"r²SCAN": 0.2, "HSE06": 0.27, "DD-PBE0": 0.27, "HISS": 0.27, "HSE06, relaxed": 0.27}, "least": {"r²SCAN": 1.67, "HSE06": 1.76, "DD-PBE0": 2.61, "HISS": 2.62, "HSE06, relaxed": 1.82}, "most": {"r²SCAN": 2.25, "HSE06": 2.48, "DD-PBE0": 3.33, "HISS": 3.36, "HSE06, relaxed": 2.55}}, "a cell's lowest formation energy at charge 0, with the Fermi level at the conduction edge, in eV": {"cells": 8, "mean": {"r²SCAN": 2.57, "HSE06": 2.36, "DD-PBE0": 2.41, "HISS": 2.69, "HSE06, relaxed": 2.35}, "standard_deviation": {"r²SCAN": 0.22, "HSE06": 0.23, "DD-PBE0": 0.23, "HISS": 0.25, "HSE06, relaxed": 0.21}, "least": {"r²SCAN": 2.24, "HSE06": 2.01, "DD-PBE0": 2.04, "HISS": 2.32, "HSE06, relaxed": 2.01}, "most": {"r²SCAN": 2.83, "HSE06": 2.65, "DD-PBE0": 2.7, "HISS": 2.97, "HSE06, relaxed": 2.64}}, "the long-range barrier at charge +2, in eV": {"cells": 8, "mean": {"r²SCAN": 1.39, "HSE06": 1.45, "DD-PBE0": 1.48, "HISS": 1.56, "HSE06, relaxed": 1.45}, "standard_deviation": {"r²SCAN": 0.26, "HSE06": 0.32, "DD-PBE0": 0.34, "HISS": 0.37, "HSE06, relaxed": 0.31}, "least": {"HISS": 1.0}, "most": {"r²SCAN": 1.77, "HSE06": 1.81, "DD-PBE0": 1.85, "HISS": 1.96, "HSE06, relaxed": 1.8}}, "D's activation energy from 100 to 400 °C, in eV": {"cells": 8, "mean": {"r²SCAN": 1.36, "HSE06": 1.43, "DD-PBE0": 1.46, "HISS": 1.56, "HSE06, relaxed": 1.41}, "standard_deviation": {"r²SCAN": 0.28, "HSE06": 0.3, "DD-PBE0": 0.34, "HSE06, relaxed": 0.3}, "least": {"r²SCAN": 0.9}, "most": {"r²SCAN": 1.81, "HSE06": 1.81, "DD-PBE0": 1.83, "HISS": 2.04, "HSE06, relaxed": 1.8}}, "the formation energy at charge +2 at the top of the lowest way of hops across a cell, with the Fermi level at the conduction edge, in eV": {"cells": 8, "mean": {"r²SCAN": 3.37, "HSE06": 3.59, "DD-PBE0": 4.46, "HISS": 4.56, "HSE06, relaxed": 3.65}, "standard_deviation": {"r²SCAN": 0.15, "HSE06": 0.21, "DD-PBE0": 0.22, "HISS": 0.25, "HSE06, relaxed": 0.2}, "least": {"r²SCAN": 3.12, "HSE06": 3.23, "DD-PBE0": 4.07, "HISS": 4.08, "HSE06, relaxed": 3.31}, "most": {"r²SCAN": 3.57, "HSE06": 3.94, "DD-PBE0": 4.8, "HISS": 4.87, "HSE06, relaxed": 3.97}}, "log10 of D, in cm²/s, at 100 °C": {"cells": 8, "mean": {"r²SCAN": -19.7, "HSE06": -20.5, "DD-PBE0": -20.9, "HISS": -22.1, "HSE06, relaxed": -20.3}, "standard_deviation": {"r²SCAN": 3.2, "HSE06": 3.3, "DD-PBE0": 3.7, "HISS": 4.7, "HSE06, relaxed": 3.4}}, "log10 of D, in cm²/s, at 200 °C": {"cells": 8, "mean": {"r²SCAN": -15.8, "HSE06": -16.4, "DD-PBE0": -16.7, "HISS": -17.7, "HSE06, relaxed": -16.2}, "standard_deviation": {"r²SCAN": 2.5, "HSE06": 2.6, "DD-PBE0": 2.8, "HISS": 3.6, "HSE06, relaxed": 2.6}}, "log10 of D, in cm²/s, at 300 °C": {"cells": 8, "mean": {"r²SCAN": -13.3}, "standard_deviation": {"r²SCAN": 2.0, "HSE06": 2.1, "DD-PBE0": 2.2, "HISS": 2.9, "HSE06, relaxed": 2.1}}, "log10 of D, in cm²/s, at 400 °C": {"cells": 8, "mean": {"r²SCAN": -11.5, "HSE06": -11.9, "DD-PBE0": -12.1, "HISS": -12.7, "HSE06, relaxed": -11.8}, "standard_deviation": {"r²SCAN": 1.6, "HSE06": 1.7, "DD-PBE0": 1.8, "HISS": 2.3, "HSE06, relaxed": 1.7}}, "log10 of D at the edge, in cm²/s, at 100 °C": {"cells": 8, "mean": {"r²SCAN": -19.7, "HSE06": -21.5, "DD-PBE0": -28.3, "HISS": -26.8, "HSE06, relaxed": -21.7}, "standard_deviation": {"r²SCAN": 3.2, "HSE06": 2.6, "DD-PBE0": 3.0, "HISS": 3.3, "HSE06, relaxed": 2.6}}, "log10 of D at the edge, in cm²/s, at 200 °C": {"cells": 8, "mean": {"r²SCAN": -15.8, "HSE06": -17.1, "DD-PBE0": -22.4, "HISS": -21.3, "HSE06, relaxed": -17.3}, "standard_deviation": {"r²SCAN": 2.5, "HSE06": 2.1, "DD-PBE0": 2.4, "HISS": 2.6, "HSE06, relaxed": 2.1}}, "log10 of D at the edge, in cm²/s, at 300 °C": {"cells": 8, "mean": {"r²SCAN": -13.3, "HSE06": -14.2, "HSE06, relaxed": -14.4}, "standard_deviation": {"r²SCAN": 2.0, "HSE06": 1.8, "DD-PBE0": 2.1, "HISS": 2.1, "HSE06, relaxed": 1.8}}, "log10 of D at the edge, in cm²/s, at 400 °C": {"cells": 8, "mean": {"r²SCAN": -11.5, "HSE06": -12.3, "DD-PBE0": -15.8, "HISS": -15.2, "HSE06, relaxed": -12.4}, "standard_deviation": {"r²SCAN": 1.6, "HSE06": 1.5, "DD-PBE0": 1.8, "HISS": 1.8, "HSE06, relaxed": 1.6}}, "r²SCAN's_energy_at_charge_+2_after_a_plain_relaxation,_over_its_cell's_mean,_by_the_metals_about_the_O_eV": {"In4": "-0.54, with a standard deviation of 0.41 over 8 sites", "InZn2": "-0.47, with a standard deviation of 0.58 over 11 sites", "In2Zn2": "-0.18, with a standard deviation of 0.65 over 44 sites", "Ga3": "-0.18, with a standard deviation of 0.76 over 22 sites", "GaZn3": "-0.15, with a standard deviation of 0.66 over 23 sites", "In3Zn": "-0.13, with a standard deviation of 0.60 over 36 sites", "In2Zn": "-0.06, with a standard deviation of 0.59 over 35 sites", "In3": "-0.06, with a standard deviation of 0.47 over 17 sites", "In2GaZn": "-0.03, with a standard deviation of 0.77 over 61 sites", "InGa2Zn": "0.00, with a standard deviation of 0.72 over 30 sites", "GaZn2": "0.01, with a standard deviation of 0.68 over 23 sites", "InGaZn": "0.02, with a standard deviation of 0.86 over 95 sites", "InGaZn2": "0.04, with a standard deviation of 0.67 over 56 sites", "In2Ga": "0.04, with a standard deviation of 0.73 over 67 sites", "In2Ga2": "0.06, with a standard deviation of 0.59 over 20 sites", "InZn3": "0.07, with a standard deviation of 0.67 over 26 sites", "Ga2Zn2": "0.09, with a standard deviation of 0.84 over 14 sites", "InGa2": "0.11, with a standard deviation of 0.79 over 68 sites", "In3Ga": "0.15, with a standard deviation of 0.65 over 27 sites", "Ga2Zn": "0.23, with a standard deviation of 0.88 over 50 sites"}}